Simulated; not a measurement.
{"formula": "Li2SO4", "space_group": "P2_1/c", "property": "band gap under pressure", "method": {"name": "r²SCAN, from cells of slightly less and more volume with the shape and atoms relaxed, at 0 K", "program": "dft", "known_error": "In our tests of r²SCAN on nine mostly stiff crystals without moments, the gap's dE/d ln V was on average 1.0 eV from the measured one and its dE/dP 7 meV per GPa, though a soft crystal's error per GPa can be many times that."}, "notes": ["The remaining notes are on the crystal's structure and ground state.", "The gap in r²SCAN is typically 20 to 30% too narrow, by our tests."], "caution": "The crystal's structure or ground state is in some doubt; see the notes after the results.", "values": {"gap_slope_with_pressure_meV_per_GPa": 109, "gap_slope_with_log_volume_eV": -4.3, "least_direct_gap_slope_with_log_volume_eV": -4.44, "hydrostatic_bulk_modulus_GPa": 39.5}, "measured": ["Measured on Li2SO4 (fcc, Fm-3m): bulk modulus 19.7 GPa (single crystal, 920 K, from elastic constants, Brillouin scattering).", "Measured on Li2SO4 (fcc, Fm-3m): bulk modulus 19.7 GPa (single crystal, 920 K, calculated from measured elastic constants, Brillouin scattering)."], "structure": {"cell": {"a": 8.441, "b": 4.949, "c": 8.208, "beta": 107.82}, "sites": [["Li", "4e", 0.1199, 0.0708, 0.2998], ["Li", "4e", 0.3713, 0.0762, 0.0621], ["S", "4e", 0.248, 0.5649, 0.1866], ["O", "4e", 0.1003, 0.0521, 0.7224], ["O", "4e", 0.2247, 0.6409, 0.6577], ["O", "4e", 0.2718, 0.0646, 0.5335], ["O", "4e", 0.3948, 0.5089, 0.3361]], "relaxed_in": "r²SCAN", "starting_structure": "a measured one from the Crystallography Open Database"}, "ground_state": {"method": "r²SCAN", "program": "dft", "energy_above_hull_meV_per_atom": 0, "band_gap_eV": 6.93, "magnetic_order": "none"}, "notes_on_the_results": {"notes": ["With 2% less and more volume (steps of 0.02 in ln V), and the shape and atoms relaxed, the pressure changes by +0.81 and −0.77 GPa, which is a bulk modulus of 39.5 GPa. Each 1% of volume changes a by 0.31%, b by 0.20% and c by 0.46%, and the angles too.", "The r²SCAN gap changes by +83 meV when squeezed and by −89 meV when stretched, so dE/d ln V is −4.30 eV and dE/dP is 108.9 meV per GPa.", "The least direct gap changes by +89 meV when squeezed and by −88 meV when stretched, so its dE/d ln V is −4.44 eV and its dE/dP is 112.6 meV per GPa.", "The remaining notes are on the crystal's structure and ground state.", "Only estimates put some other structures of this formula higher, so one may still be lower. They rest partly on a stored DFT result in the DFT code's r²SCAN+rVV10, shifted by a fit to the scale of the DFT code's r²SCAN, and partly on a structure that a learned potential relaxed, and DFT didn't."]}, "run_times": {"this_property": ["r²SCAN relaxation in a fixed cell, 7 runs (28 atoms, 120 k-points): from 17 s (2 steps) to 35 s (5 steps) on 16 vCPUs (AMD EPYC), summing to 2.8 min.", "r²SCAN single point with band energies, 3 runs (28 atoms, 32 k-points, bands at 57 k-points): 10 s each on 16 vCPUs (AMD EPYC), summing to 30 s.", "Together these used 53 vCPU-minutes."]}}